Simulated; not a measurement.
{"formula": "SrZrN2", "space_group": "P4/nmm", "property": "relaxed structure and formation energy", "method": {"name": "r²SCAN", "program": "dft", "known_error": "On compounds other than oxides and halides in our tests, it missed measured formation enthalpies by 0.06 eV per atom and volumes by 1.6% on average. Its competing phases and elements may have used any of our builds. Put on one zero, their energies agreed within 0.13 meV per atom in nine of ten, but about one magnetic run in fifty ended in another state."}, "notes": ["A learned potential took the relaxation's first steps, and DFT finished it. No distortion of lower symmetry was looked for, except any that an order of spins or orbitals brings, so the crystal may be unstable against one.", "The hull is built from a list of measured and predicted phases of these elements, in the same method. Most of those were relaxed by a learned potential and then loosely by DFT, which in a few left the potential's cell as it was.", "In our tests the cohesive energies of 22 transition metals missed by 0.4 eV per atom on average, and a compound carries its elements' errors in proportion.", "A label such as N1 counts that element's sites, in the structure's order.", "The formation energy is relative to fcc Sr (ferromagnetic in r²SCAN, unlike the real metal; the moments lower that metal by about 8 meV per Sr atom), ω-Zr (lower in r²SCAN than its usual form) and N₂ molecules.", "The relaxed crystal is itself among the listed phases, one from the Materials Project.", "The gap in r²SCAN is typically 20 to 30% too narrow, by our tests."], "values": {"formation_energy_eV_per_atom": -1.563, "energy_above_hull_meV_per_atom": 0, "cohesive_energy_eV_per_atom": 5.83, "band_gap_eV": 1.7, "gap_is_direct": true, "least_direct_gap_eV": 1.7, "density_g_per_cm3": 5.05, "volume_Å3_per_atom": 17.02, "magnetic_order": "none", "dimensions_of_bonding": 3, "is_polar": false, "nearest_neighbours_Å": {"Zr–N": 2.01, "Sr–N": 2.52}, "neighbours": {"Sr": "5 N (1 at 2.52 and 4 at 2.87 Å) [SrN₅ square pyramid]", "Zr": "5 N (1 at 2.01 and 4 at 2.17 Å) and 4 Zr at 3.27 Å [ZrN₅ square pyramid]", "N1": "4 Zr at 2.17 Å", "N2": "1 Zr at 2.01 Å and 5 Sr (1 at 2.52 and 4 at 2.87 Å)"}, "shortest_distances_of_other_pairs_Å": {"Sr–Zr": 3.6, "Sr–Sr": 3.71}, "lowest_mixture_of_other_formulas": [{"formula": "SrZr4N6", "space_group": "Cmcm", "share_of_atoms": 0.55, "formation_energy_eV_per_atom": -1.759, "structure_is_from": "Alexandria"}, {"formula": "Sr4ZrN4", "space_group": "P-1", "share_of_atoms": 0.45, "formation_energy_eV_per_atom": -1.128, "structure_is_from": "the Materials Project"}], "energy_above_that_mixture_meV_per_atom": -88}, "structure": {"origin_choice": 2, "cell": {"a": 4.056, "c": 8.275}, "sites": [["Sr", "2c", 0.25, 0.25, 0.3579], ["Zr", "2c", 0.25, 0.25, 0.9052], ["N", "2a", 0.75, 0.25, 0], ["N", "2c", 0.25, 0.25, 0.6626]], "relaxed_in": "r²SCAN", "before_relaxation": {"source": "a calculated one from the Materials Project", "space_group": "P4/nmm", "origin_choice": 2, "cell": {"a": 4.06, "c": 8.279}, "sites": [["Sr", "2c", 0.25, 0.25, 0.3576], ["Zr", "2c", 0.25, 0.25, 0.9053], ["N", "2a", 0.75, 0.25, 0], ["N", "2c", 0.25, 0.25, 0.6626]]}}, "notes_on_the_results": {"notes": ["Through its 5 N, Sr shares edges with 8 Sr, and corners with 4 Sr (Sr–N–Sr 173°) and 5 Zr. Through its 5 N, Zr shares edges with 4 Zr, and corners with 5 Sr and 4 Zr (Zr–N–Zr 138°).", "Another structure of this formula, one from the Materials Project in space group R-3m, lies 3 meV per atom above the crystal, which counts as a tie, and its volume is about 14% smaller.", "No moments survive from a start with parallel spins.", "The band gap is direct, at Γ."]}, "run_times": {"relaxation_and_ground_state": ["The learned potential PET-MAD, first guess at the structure, which DFT may not use (8 atoms): 13 s on 4 vCPUs (AMD EPYC).", "r²SCAN single point, 2 runs (8 atoms): 8 s (64 k-points, spin-polarised) and 10 s (294 k-points) on 4 vCPUs (AMD EPYC).", "r²SCAN relaxation (8 atoms, 64 k-points, 6 steps): 11 s on 4 vCPUs (AMD EPYC).", "r²SCAN single point with band energies, 2 runs (8 atoms, 64 k-points): 6 s (bands at 3 k-points) and 11 s (bands at 63 k-points) on 4 vCPUs (AMD EPYC).", "Together these used 3.9 vCPU-minutes."]}}